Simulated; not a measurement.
{"formula": "CoMo2Sb2O10", "space_group": "C2/c", "property": "Bader charges", "method": {"name": "r²SCAN+U (U = 2.3 eV on Co and 2.7 eV on Mo), with Bader's analysis of the density", "program": "our DFT code", "known_error": "In our tests on over 100 crystals, our DFT code's and VASP's mean charges of an element differed by 0.01 e in the median, and by about 0.3 e at most, in perchlorates, where our DFT code's match a calculation with all the electrons."}, "notes": ["Sites are numbered by element in the order of the structure's list, and are given only where an element's atoms differ by 0.05 e or more.", "A Bader charge is not an oxidation state: in a salt it's usually smaller, and in an alloy it also counts how the atoms share the space.", "Our own script averages the atoms' charges, and gives any maximum of the density on a bond between two like atoms of a non-metal or metalloid to those atoms.", "The values leave out spin–orbit coupling.", "The remaining notes are on the crystal's structure and ground state.", "In our tests on oxides, the gap in r²SCAN with a U missed measured ones by 0.5 eV on average, and was about as often too wide as too narrow.", "r²SCAN+U can choose the wrong magnetic order, or give one to a crystal that really has none."], "caution": "The crystal's structure or ground state is in some doubt; see the notes after the results.", "structure": {"cell": {"a": 27.614, "b": 5.825, "c": 5.019, "beta": 94.74}, "sites": [["Co", "4e", 0, 0.1608, 0.25], ["Mo", "8f", 0.0825, 0.3097, 0.7723], ["Sb", "8f", 0.1915, 0.2943, 0.2047], ["O", "8f", 0.0399, 0.1285, 0.9224], ["O", "8f", 0.048, 0.3873, 0.4515], ["O", "8f", 0.1232, 0.4076, 0.0991], ["O", "8f", 0.1257, 0.1251, 0.6782], ["O", "8f", 0.2129, 0.4053, 0.8636]], "relaxed_in": "r²SCAN+U (U = 2.3 eV on Co and 2.7 eV on Mo)", "starting_structure": "a calculated one from the Open Quantum Materials Database"}, "values": {"mean_charges_e": {"Co": 1.5, "Mo": 2.85, "Sb": 2.0, "O": -1.12}, "charges_of_unlike_sites_e": {"O1": -1.08, "O2": -1.13, "O3": -1.23, "O4": -0.88, "O5": -1.28}, "mean_basin_volumes_Å3": {"Co": 9.1, "Mo": 8.9, "Sb": 20.8, "O": 13.3}}, "ground_state": {"method": "r²SCAN+U", "program": "our DFT code", "energy_above_hull_meV_per_atom": 80, "magnetic_order": "ferromagnetic", "kind_of_order_is_decided_in_this_method": false}, "notes_on_the_results": {"notes": ["The remaining notes are on the crystal's structure and ground state.", "The magnetic order is undecided, since the lowest states are too close to rank with confidence.", "The gap depends on the order: in r²SCAN+U and on the same k-points, another state, with opposed spins and no net moment, has a gap that is 0.24 eV wider."]}, "run_times": {"this_property": ["Our DFT code, r²SCAN+U single point with Bader charges (30 atoms, 128 k-points, spin-polarised): 94 s on 16 vCPUs (AMD EPYC)."]}}